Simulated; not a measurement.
{"film": "amorphous TiSi₂O₆", "guest": "Ga", "charge": "+1", "method": "Plane-wave PAW DFT in our DFT code, at Γ, in fixed periodic cells with one added atom of the guest. Many starts were proposed by a learned potential, and r²SCAN found every structure here, with a cutoff of 330 eV, coarse grids and a held total spin. Energies are single points at those structures, with a free spin and the program's search for lower electronic states, in r²SCAN, r²SCAN+rVV10 and PBEsol at 570 eV, and in HSE06 and DD-PBE0 at 510 eV. (The cutoffs are smooth, and the program's warnings quote their upper ends, 10% higher.) Another method may prefer another site, spin or path than r²SCAN's. DD-PBE0 is PBE0 with 1/ε∞ of exact exchange, here 0.37. A full shell with a wide gap was tested for a magnetic state only in r²SCAN. There is no spin–orbit coupling, and no thermal or zero-point term. A cell's highest filled and lowest empty Kohn–Sham levels are given where they lie at the guest, shifted for its images, which can put them outside the gap.", "cells": "The film is modelled by 5 periodic cells, with no surface, which were chosen from 8 for a low energy and a wide gap. They were quenched from the melt, with springs to keep hot anions from pairing: 3 by the learned potential NEP89, under 1 GPa, at a median of about 10 K/ps and 2 by the learned potential PET-MAD-S 1.6 at a median of about 300 K/ps. The learned potential PET-MAD-S 1.6 then annealed each briefly and kept whichever of 210 or more local disturbances lowered it, and r²SCAN+rVV10 relaxed it to zero stress. This record uses 2 of them.", "check_against_measurements": "This film and charge haven't been checked. In the method's main check, which it missed, singly charged ions' barriers in SiO₂ and As₂Se₃ were about a quarter too low. Six looser comparisons were from 56% too low to 31% too high, and four disputed or doubtful measurements were missed by factors of 2 to 9.", "known_errors": "Cells' barriers scatter by a median 21% of their mean. A missed chain leaves a barrier too high, and a missed site too low. Searched twice as hard from another seed, 11 barriers under 2.8 eV moved by a mean of 7% (37% at worst). Higher ones are usually too high: 11 moved by a mean of 12% (39% at worst), mostly downwards. The RPA, at r²SCAN's structures, differed from 113 full shells' barriers by a mean of 4%, and VASP's r²SCAN from 14 barriers by 1%. In cells four times as large, 9 barriers at charge +1 moved by a mean of 1.4%, and 3 other saddles weren't found again. Real films have rarer and deeper traps, and other defects, than a few small cells do.", "film_alone": {"atoms_in_a_cell": {"O": 72, "Si": 24, "Ti": 12}, "density_g_per_cm3": 2.47, "r²SCAN_permittivity_at_Γ_as_a_median_of_three_cells": {"static": 5.7, "optical": 2.7}, "gap_at_Γ_eV": {"r²SCAN": 3.78, "r²SCAN+rVV10": 3.78, "PBEsol": 3.38, "HSE06": 5.08, "DD-PBE0": 7.1}}, "definitions": "A cell's barrier is the highest top on the lowest chain of hops found that takes the guest from its lowest site to a site at least 10 Å away, and counts from the lowest site. The search, in r²SCAN, pulled the guest from the low sites in many directions, ran elastic bands between some of them, converged the saddles that mattered, and relaxed to both sides of each. The other methods were run only at the first site and r²SCAN's one or two highest tops, so they can miss their own highest. It's that atom's own barrier, with no field and no other defect. The charge is the whole cell's, and the barrier has no correction for its images. The film's strain energy is that of its atoms as they stand, with the guest taken away, over the untouched film. Its lasting change compares the last site with the first, each emptied and relaxed. Two of the film's atoms count as bonded up to 0.33 Å over their covalent radii's sum, unless both are Si, Ge, B or P and they share two or more N, O or C neighbours. A bond is listed as broken or made only if their distance also changes by over 0.5 Å, and a metal's contacts with metals, Si or Ge aren't listed.", "this_charge's_mean_energy_over_the_stablest_at_mid-gap_eV": {"r²SCAN": 0.0, "HSE06": 0.0}, "mean_barrier_eV": {"r²SCAN": 1.1, "r²SCAN+rVV10": 1.08, "PBEsol": 0.92, "HSE06": 1.2, "DD-PBE0": 1.25}, "methods_spread_percent_of_r²SCAN's": 30, "methods_agree_on_the_cells'_order": true, "rates": {"about": "log₁₀ of the rate a second of such a move, from each method's mean barrier, with an assumed prefactor of 10¹³ a second, no field, and the film and the charge unchanged. An error of 0.2 eV is 1.5 powers of ten at 400 °C.", "100 °C": {"r²SCAN": -1.9, "r²SCAN+rVV10": -1.6, "PBEsol": 0.6, "HSE06": -3.2, "DD-PBE0": -3.9, "r²SCAN's_slowest_and_fastest_cells": [-3.6, 0.0]}, "400 °C": {"r²SCAN": 4.8, "r²SCAN+rVV10": 4.9, "PBEsol": 6.1, "HSE06": 4.0, "DD-PBE0": 3.6, "r²SCAN's_slowest_and_fastest_cells": [3.8, 5.8]}}, "by_cell": {"cell 1": {"search": "124 pulls and 6 bands met 43 sites and 13 converged saddles, in 5,201 force calls, of which the last 3,678 gained little or nothing.", "barrier_eV": {"r²SCAN": 1.23, "r²SCAN+rVV10": 1.2, "PBEsol": 1.05, "HSE06": 1.38, "DD-PBE0": 1.45}, "r²SCAN": {"lowest_site": {"film's_bonds_changed": {"broken": {"Si–O": 1, "Ti–O": 1}, "made": {"Ti–O": 1}}, "neighbours_Å": "O 2.07", "guest's_Bader_charge_e": 0.84, "cell's_moment_μB": 0, "highest_filled_level": {"over_the_film's_valence_edge_eV": 0.52, "share_on_the_guest": 0.57}, "film's_strain_energy_eV": 0.66, "atoms_within_3.6_Å_of_the_guest_xyz": "O -0.87 1.70 -0.81; O 1.21 1.46 1.78; O 1.44 1.28 -1.84; O -1.37 1.78 1.80; Si 0.22 2.34 -1.81; O -1.84 -1.58 -1.77; O -0.66 -2.99 0.19; O -2.67 -1.31 0.77; Si -0.11 1.46 2.73; Si -2.06 -2.32 -0.34; O 2.59 -1.05 -1.75; O -0.21 -0.01 3.41; Si 2.25 0.19 -2.72; Ti -2.28 2.67 0.43"}, "highest_top": {"distance_from_the_lowest_site_Å": 6.7, "film's_bonds_changed_since_then": {"made": {"Ti–O": 1}}, "neighbours_Å": "O 2.14, O 2.24", "guest's_Bader_charge_e": 0.83, "cell's_moment_μB": 0, "highest_filled_level": {"over_the_film's_valence_edge_eV": 0.65, "share_on_the_guest": 0.52}, "film's_strain_energy_eV": 1.05, "atoms_within_3.6_Å_of_the_guest_xyz": "O -0.43 -1.71 -1.21; O 1.60 -1.52 0.35; O -2.39 0.02 -1.19; O -1.28 2.29 -0.53; Si 2.68 -0.42 0.80; O 2.02 0.62 1.92; Si -2.07 -1.58 -1.22; O 2.92 0.46 -0.56; Si -2.03 1.51 -1.73; Ti 0.97 -3.06 -0.57; O -0.62 -0.41 3.21; O -2.56 -2.27 0.17; O -1.01 1.38 -3.00; O 0.50 3.23 1.18"}, "hops": [{"top_eV": 1.23, "neighbours_at_the_top_Å": "O 2.14, O 2.24", "next_site_eV": 0.5, "neighbours_there_Å": "none (the nearest is O at 2.48)", "guest_moves_Å": 7.7, "film's_largest_move_Å": 1.3, "lesser_sites_passed": 2}, {"top_eV": 0.78, "neighbours_at_the_top_Å": "O 2.04, O 2.28", "next_site_eV": 0.52, "neighbours_there_Å": "O 2.08, O 2.24", "guest_moves_Å": 2.5, "film's_largest_move_Å": 0.2}], "film's_bonds_changed_at_the_end": {"broken": {"Ti–O": 1}, "made": {"Si–O": 1, "Ti–O": 2}}, "lasting_change_in_the_film_eV": 0.02}}, "cell 2": {"search": "164 pulls and 9 bands met 39 sites and 6 converged saddles, in 4,980 force calls, of which the last 3,700 gained little or nothing.", "barrier_eV": {"r²SCAN": 0.96, "r²SCAN+rVV10": 0.95, "PBEsol": 0.8, "HSE06": 1.02, "DD-PBE0": 1.06}, "r²SCAN": {"lowest_site": {"film's_bonds_changed": "none", "neighbours_Å": "O 2.16, O 2.34", "guest's_Bader_charge_e": 0.84, "cell's_moment_μB": 0, "highest_filled_level": {"over_the_film's_valence_edge_eV": 0.21, "share_on_the_guest": 0.6}, "film's_strain_energy_eV": 0.53, "atoms_within_3.6_Å_of_the_guest_xyz": "O 0.21 0.75 2.02; O 0.52 2.22 -0.53; O 2.63 -0.40 -0.86; O -1.20 -1.50 2.36; Si -0.56 -0.23 3.10; O -1.64 2.72 1.24; Si 2.12 2.59 -0.77; Ti -0.97 3.34 -0.36"}, "highest_top": {"distance_from_the_lowest_site_Å": 4.8, "film's_bonds_changed_since_then": {"made": {"Ti–O": 1}}, "neighbours_Å": "O 2.00", "guest's_Bader_charge_e": 0.87, "cell's_moment_μB": 0, "highest_filled_level": {"over_the_film's_valence_edge_eV": 0.35, "share_on_the_guest": 0.48}, "film's_strain_energy_eV": 0.65, "atoms_within_3.6_Å_of_the_guest_xyz": "O -1.30 -0.57 1.41; O 1.84 1.73 -0.66; O -0.56 -1.85 -1.87; O 1.36 -0.28 -2.54; Si 2.45 0.59 -1.69; O -0.43 1.51 2.99; Ti -1.35 -0.04 3.16; Ti -3.02 -1.27 1.03; O 3.29 -0.53 -0.91; Si 0.48 -1.51 -3.09; O -2.84 -1.92 -0.63; Si -2.18 -1.84 -2.09"}, "hops": [{"top_eV": 0.54, "neighbours_at_the_top_Å": "O 2.33, O 2.40", "next_site_eV": 0.14, "neighbours_there_Å": "O 2.17", "guest_moves_Å": 7.3, "film's_largest_move_Å": 0.4, "lesser_sites_passed": 2}, {"top_eV": 0.96, "neighbours_at_the_top_Å": "O 2.00", "next_site_eV": 0.31, "neighbours_there_Å": "O 2.14", "guest_moves_Å": 6.3, "film's_largest_move_Å": 0.7, "lesser_sites_passed": 1}, {"top_eV": 0.46, "top_is": "the highest point of a pull or a band, as no saddle converged", "neighbours_at_the_top_Å": "O 2.26, O 2.46", "next_site_eV": 0.23, "neighbours_there_Å": "O 2.16", "guest_moves_Å": 4.9, "film's_largest_move_Å": 0.6, "lesser_sites_passed": 2}], "film's_bonds_changed_at_the_end": "none", "lasting_change_in_the_film_eV": 0.0}}}, "run_times": ["further relaxations at one charge, in r²SCAN at the searches' cutoff, in our DFT code, 2 runs (109 atoms): 63 to 68 s each on one H100.", "a stretch of the search for hops, in r²SCAN at the searches' cutoff, in our DFT code, 2 runs (109 atoms): 534 to 561 s each on one H100.", "single points in r²SCAN, with the search for lower states, in our DFT code, 5 runs (108 to 109 atoms): 139 to 801 s each on 8 vCPUs (AMD EPYC 9755).", "single points in r²SCAN, then r²SCAN+rVV10, then PBEsol, with the search for lower states, in our DFT code, 4 runs (109 atoms): 135 to 229 s each on 8 vCPUs (AMD EPYC 9755).", "single points in HSE06, then DD-PBE0, with the search for lower states, in our DFT code, 4 runs (109 atoms): 16 to 23 s each on one H100.", "relaxations of the film with the guest taken out, in r²SCAN at the searches' cutoff, in our DFT code, 2 runs (108 atoms): 169 to 182 s each on 4 vCPUs (AMD EPYC 9755)."]}